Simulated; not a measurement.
{"film": "amorphous In–Ga–Zn oxide (In:Ga:Zn = 4:2:3)", "defect": "one added H", "method": "Plane-wave PAW DFT in VASP 6.6.1, with the potentials In_d, Ga_d_GW, Zn, O and H, at 450 eV, in a periodic amorphous cell of about 72 metal atoms, made self-consistent at the one k-point (¼, ¼, ¼). Each run begins with a rough one in PBEsol, which in a charged cell gives a BRMIX warning, as it starts from neutral atoms. Every run is a single point at a structure that r²SCAN relaxed in our DFT code, in a cell that a learned potential had quenched. A defect's structure is a minimum from a search about one site. It needn't be the lowest there, nor its charge the stable one. The cell has one defect for about 100 O, and a uniform background cancels any charge. Its O are matched to the perfect film's by the least movement, which also names any vacant site, and a distance from the defect is from the nearest of that site and its H. The O K edge is the absorption of X-rays by one O's 1s electron, in the dipole approximation, as the mean of three polarisations. The cell is made self-consistent, without spin, with a whole 1s electron or half of one taken from that O and from the cell, in the meta-GGA r²SCAN or LAK. With that density held, the empty levels are found at four special k-points. A line's energy is its level, plus the cost in total energy of the whole hole in the same functional, plus one constant for each method, which puts crystalline ZnO's highest peak at 537.6 eV, the median of seven published spectra, which span 1.1 eV. Lines are Gaussians, 1 eV wide at half height, and there are no vibrations or excitations of a second electron. Everything is for 528 to 548 eV. The edge is where the cross-section first reaches 0.25 Mb, the mean energy is weighted by it, and a peak is a maximum that stands out by 3% of the highest. An initial-state shift is the depth of r²SCAN's 1s level with no hole, less the mean in the perfect cell. For that, the levels of the half of the atoms that lie furthest from the defect are aligned with the perfect cell's. The O is the hydroxyl's, or at a vacancy the one within 4 Å whose level the vacancy changes most, up or down. It's compared with the O at the same site of the perfect film. A film's spectrum would be the mean over all its O. The initial-state shifts aren't corrected for the charged defect's periodic images or background. In, Ga and Zn count as bonded to O within 2.65, 2.35 and 2.5 Å, and to H within 2.45, 2.2 and 2.25, and H to O within 1.3.", "film's_making": "The film is modelled by 6 cubic, periodic and stoichiometric cells of 168 atoms, with no surface and no hydrogen of their own. A learned potential cooled each from a melt, at 10 K/ps from 1,900 to 700 K, at no pressure. 2 more of this film's cells were dropped for beginning to crystallise. r²SCAN relaxed the cells to zero pressure, though a cube keeps a shear stress of about 1 GPa, and aged them: it put a vacancy (neutral, and +2) or a proton at each O, or a hydride beside each metal atom, relaxed, undid that and relaxed again, and kept any form that was over 0.04 eV lower with no O–O or metal–metal bond. A wider search can still find lower ones. A sputtered or ALD film isn't made so, and its structure may differ.", "known_errors": "At three sites in r²SCAN with a whole hole, a 3×3×3 mesh in place of the four k-points changed the cross-section by 1% on average, and moved the edge and peaks by at most 0.1 eV, though a faint peak can come or go. No larger cell was tried, and no second code has repeated a spectrum.", "lab_check": "Six measured peaks of crystalline β-Ga₂O₃, In₂O₃ and Mg(OH)₂ were compared with our nearest ones. On the scale that we had fixed beforehand, from the highest peaks of ZnO and MgO, r²SCAN's with a whole hole were 1.0 eV off on average, or 30% of the peaks' spacing, which misses our bar of 15%. That matched different peaks of MgO, so after seeing the spectra we set the scale here on ZnO alone. On it the miss is 0.5 eV (15%) with a whole hole in either functional, which is no fresh test. Half a hole does as well on the oxides, but gives no separate first peak in the hydroxide. The heights weren't checked, and we found no measured spectrum of a film like these or of a defect.", "series": "O K edges: added H atoms in amorphous In–Ga–Zn oxide (In:Ga:Zn = 4:2:3)", "cell": {"name": "cell 2, site 73", "atoms_with_no_defect": "In32 Ga16 Zn24 O96", "side_Å": 12.93, "film's_density_g/cm³": 6.04}, "charge": "+1", "hydrogen_is": "a hydroxyl", "atoms_within_4_Å_of_the_defect_or_described_below,_by_their_numbers_in_this_cell,_xyz_in_Å": "H 168: 0.00 0.00 0.00; O 88: 0.03 -0.70 0.67; O 72: 0.06 0.82 -1.78; Ga 36: 1.54 -0.27 -1.79; Zn 64: -1.17 2.17 0.37; O 112: 2.49 0.17 -0.24; In 23: -1.93 -1.34 0.86; O 134: -2.42 0.67 0.03; Zn 50: -1.96 0.27 -1.83; In 14: 1.96 -0.70 1.74; O 160: 1.04 -2.08 -1.75; O 133: -2.02 -1.67 -1.70; O 73: 0.67 3.12 0.29; Ga 46: -0.60 -2.99 -1.32; O 93: -0.95 2.24 2.34; In 6: 2.57 2.19 0.30; Zn 69: -0.78 0.56 3.44; O 95: 1.08 0.00 3.44; O 113: 2.17 -2.70 1.39; O 122: -1.76 -1.11 3.11; O 141: -1.67 -3.40 0.21; Ga 38: -0.34 1.87 -3.31", "about_this_form": ["A wider search in r²SCAN has since found a lower form at this site and charge."], "O": "atom 88", "is": "a hydroxyl's O", "neighbours_(and_how_many_O_each_metal_has)": "In at 2.08 Å (6 O), In at 2.20 Å (5 O); H at 0.971 Å", "from_the_defect_Å": 0.97, "in_the_perfect_film": "Ga at 2.03 Å (5 O), In at 2.07 Å (5 O), In at 2.16 Å (5 O)", "moved_from_there_Å": 0.25, "initial-state_shift_in_r²SCAN_eV": 0.78, "of_which_the_change_from_the_perfect_film_eV": 1.17, "absorption_in_the_perfect_film": {"cross-section_in_Mb_at_every_0.5_eV_from_528_eV": {"r²SCAN, whole hole": "0.00 0.00 0.00 0.01 0.03 0.10 0.22 0.41 0.58 0.66 0.71 0.69 0.69 0.75 0.76 0.72 0.62 0.58 0.65 0.68 0.64 0.65 0.66 0.62 0.64 0.62 0.53 0.47 0.44 0.41 0.39 0.40 0.40 0.35 0.31 0.32 0.33 0.32 0.33 0.36 0.37", "r²SCAN, half a hole": "0.00 0.00 0.00 0.02 0.06 0.14 0.27 0.44 0.62 0.73 0.75 0.72 0.77 0.83 0.85 0.78 0.68 0.71 0.75 0.71 0.72 0.79 0.79 0.81 0.86 0.80 0.72 0.64 0.55 0.49 0.48 0.49 0.43 0.37 0.37 0.38 0.36 0.37 0.40 0.41 0.40", "LAK, whole hole": "0.00 0.00 0.00 0.01 0.04 0.11 0.23 0.41 0.57 0.64 0.67 0.66 0.69 0.78 0.77 0.71 0.58 0.54 0.63 0.66 0.61 0.60 0.62 0.59 0.61 0.61 0.53 0.48 0.45 0.42 0.39 0.39 0.39 0.34 0.30 0.31 0.33 0.32 0.33 0.36 0.37"}, "peaks_in_eV_(and_Mb)": {"r²SCAN, whole hole": "533.1 (0.71), 534.7 (0.76), 537.4 (0.68), 538.8 (0.67), 540.2 (0.64)", "r²SCAN, half a hole": "532.8 (0.76), 534.9 (0.85), 537.0 (0.75), 540.0 (0.86)", "LAK, whole hole": "534.7 (0.78), 537.4 (0.66), 538.9 (0.62), 540.2 (0.62)"}, "edge_eV": {"r²SCAN, whole hole": 531.08, "r²SCAN, half a hole": 530.95, "LAK, whole hole": 531.06}, "mean_energy_eV": {"r²SCAN, whole hole": 538.39, "r²SCAN, half a hole": 538.52, "LAK, whole hole": 538.39}}, "absorption_with_the_defect": {"cross-section_in_Mb_at_every_0.5_eV_from_528_eV": {"r²SCAN, whole hole": "0.00 0.00 0.00 0.00 0.00 0.00 0.00 0.01 0.03 0.09 0.22 0.41 0.62 0.92 1.17 1.03 0.83 0.77 0.76 0.86 0.94 0.92 0.91 0.77 0.69 0.66 0.60 0.59 0.56 0.48 0.42 0.41 0.40 0.36 0.32 0.33 0.37 0.39 0.40 0.42 0.44", "r²SCAN, half a hole": "0.00 0.00 0.00 0.00 0.00 0.00 0.00 0.02 0.05 0.11 0.23 0.36 0.51 0.69 0.79 0.79 0.77 0.72 0.73 0.81 0.92 1.06 1.07 0.99 0.98 0.89 0.83 0.83 0.76 0.64 0.60 0.57 0.52 0.45 0.41 0.43 0.44 0.43 0.46 0.48 0.49", "LAK, whole hole": "0.00 0.00 0.00 0.00 0.00 0.00 0.00 0.00 0.02 0.07 0.18 0.37 0.58 0.89 1.17 1.09 0.87 0.80 0.77 0.84 0.93 0.91 0.89 0.78 0.66 0.64 0.59 0.57 0.56 0.50 0.42 0.40 0.40 0.36 0.32 0.33 0.36 0.38 0.38 0.40 0.43"}, "peaks_in_eV_(and_Mb)": {"r²SCAN, whole hole": "535.0 (1.18), 537.9 (0.94)", "r²SCAN, half a hole": "535.1 (0.80), 538.7 (1.09)", "LAK, whole hole": "535.1 (1.19), 538.0 (0.93)"}, "edge_eV": {"r²SCAN, whole hole": 533.09, "r²SCAN, half a hole": 533.09, "LAK, whole hole": 533.2}, "mean_energy_eV": {"r²SCAN, whole hole": 539.29, "r²SCAN, half a hole": 539.9, "LAK, whole hole": 539.29}}, "change_from_the_perfect_film_eV": {"edge": {"r²SCAN, whole hole": 2.01, "r²SCAN, half a hole": 2.14, "LAK, whole hole": 2.15}, "mean energy": {"r²SCAN, whole hole": 0.9, "r²SCAN, half a hole": 1.38, "LAK, whole hole": 0.9}}, "run_times": ["r²SCAN ground state, with core levels and field gradients, in VASP, 2 runs (168 to 169 atoms): 508 to 846 s each on 16 vCPUs (AMD EPYC, Intel Xeon).", "r²SCAN single point with a core hole, and its absorption at that density, in VASP, 2 runs (168 to 169 atoms): 1,781 to 2,171 s each on 16 vCPUs (Intel Xeon).", "r²SCAN single point with half a core hole, and its absorption at that density, in VASP, 2 runs (168 to 169 atoms): 2,071 to 2,079 s each on 16 vCPUs (AMD EPYC).", "LAK single point with a core hole, and its absorption at that density, in VASP, 2 runs (168 to 169 atoms): 2,783 to 2,963 s each on 16 vCPUs (AMD EPYC).", "LAK ground state, with core levels and field gradients, in VASP, 2 runs (168 to 169 atoms): 656 to 777 s each on 16 vCPUs (AMD EPYC, Intel Xeon)."]}